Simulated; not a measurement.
{"formula": "Ag3ThBr2Cl6", "space_group": "C2/m", "property": "electric field gradients and quadrupole couplings", "method": {"name": "r²SCAN+rVV10", "program": "dft", "known_error": "In our tests on 74 crystals, 83 quadrupole couplings of various elements lay typically 10% from the measured ones, and within 25% four times in five, though small ones can be far off."}, "notes": ["The gradients are for atoms at rest. Vzz is the tensor's principal value of largest size. A coupling is the size of eQVzz/h, for the isotope's tabulated quadrupole moment Q (Stone, IAEA, INDC(NDS)-0833, 2021). A site's number counts its element's sites in the structure's order.", "Spin–orbit coupling is left out, which can move the gradients at and beside Th. In our tests it moved some heavy elements' by next to nothing, and Bi's in Bi₂Se₃ by over half.", "We haven't compared a gradient at Th with measurement, so the known error doesn't cover it."], "caution": "Some of these results are doubtful; see the notes after them.", "values": {"sites": {"Ag1": {"Vzz_1e21_V_per_m2": -2.17, "asymmetry": 0.19}, "Ag2": {"Vzz_1e21_V_per_m2": 2.32, "asymmetry": 0.89}, "Th": {"Vzz_1e21_V_per_m2": 11.4, "asymmetry": 0.23, "isotope": "229Th", "quadrupole_coupling_size_MHz": 855, "highest_NQR_line_MHz": 254}, "Br": {"Vzz_1e21_V_per_m2": -31.4, "asymmetry": 0.84, "isotope": "79Br", "quadrupole_coupling_size_MHz": 234, "highest_NQR_line_MHz": 130}, "Cl1": {"Vzz_1e21_V_per_m2": -0.94, "asymmetry": 0.29, "Vzz_axis": "towards a neighbouring Th", "isotope": "35Cl", "quadrupole_coupling_size_MHz": 1.85, "highest_NQR_line_MHz": 0.936}, "Cl2": {"Vzz_1e21_V_per_m2": 7.37, "asymmetry": 0.9, "Vzz_axis": "at 60° to its shortest bond (to Th)", "isotope": "35Cl", "quadrupole_coupling_size_MHz": 14.6, "highest_NQR_line_MHz": 8.2}}}, "structure": {"cell": {"a": 13.405, "b": 7.758, "c": 6.116, "beta": 93.64}, "sites": [["Ag", "2a", 0, 0, 0], ["Ag", "4f", 0.25, 0.25, 0.5], ["Th", "2d", 0, 0.5, 0.5], ["Br", "4i", 0.1685, 0, 0.2477], ["Cl", "4i", 0.3465, 0, 0.7618], ["Cl", "8j", 0.0873, 0.2484, 0.752]], "relaxed_in": "r²SCAN+rVV10", "starting_structure": "a calculated one from the Alexandria database"}, "ground_state": {"method": "r²SCAN+rVV10", "program": "dft", "energy_above_hull_meV_per_atom": 66, "magnetic_order": "none", "kind_of_order_is_decided_in_this_method": false}, "notes_on_the_results": {"notes": ["By Löwdin's projections, Cl1's p orbital along the axis of Vzz holds 1.77 electrons, and the two across it 1.82 each on average; Cl2's p orbital along the axis of Vzz holds 1.76 electrons, and the two across it 1.84 each on average. These counts move charge from anions to cations, so they compare only between sites with like neighbours, and to about 0.03 electron. In our tests an imbalance of under 0.2 electron followed the gradient poorly.", "At Ag1, Ag2, Th and Br, a coarser mesh of k-points may change the gradient by up to a quarter, or by 0.04 × 10²¹ V/m² where it is small.", "Where the asymmetry is near 1, Vzz's sign and axis say little.", "The remaining notes are on the crystal's structure and ground state.", "The magnetic order is undecided, since the lowest states are too close to rank with confidence.", "The ground state's Fermi level lies about 0.3 eV below a gap of about 2.8 eV, with 1 hole between them for every 12 atoms.", "By the formula's charges, there are holes on its Ag or its anions, which r²SCAN+rVV10 may spread too far. So the real crystal may have moments or a gap, as most other salts with such holes do in our calculations."]}, "run_times": {"this_property": ["r²SCAN+rVV10 single point with electric field gradients, 2 runs (12 atoms): 19 s (288 k-points) and 45 s (672 k-points) on 16 vCPUs (Intel Xeon).", "r²SCAN+rVV10 single point (12 atoms, 288 k-points): 36 s on 16 vCPUs (Intel Xeon).", "Together these used 27 vCPU-minutes."]}}